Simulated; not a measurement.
{"property": "binding of a point defect to a dislocation", "host": "GaP", "host_structure": "zinc-blende", "dislocation": "90° Shockley partial", "burgers_vector": "1/6⟨112⟩, 2.23 Å long", "line": "⟨110⟩", "glide_plane": "{111}", "core": "P core", "form": "glide set, with the double-period reconstruction", "defect": "interstitial Zn", "series": ["Interstitials at the 90° Shockley partial (P core; double period) in GaP, by defect", "Interstitial Zn at the dislocations of GaP, by dislocation"], "definition": "The defect's energy in the perfect crystal less that at its best place found at the core, each over the same cell without it, so that a positive value means attraction. The defect is defined by the atoms added and removed, and may take any shape. The main value has the Fermi level at the middle of each method's own gap, and on each side the charge that HSE06 makes stable there, among those found. The cores' own bands keep their filling.", "cell": "A periodic cell of 576 atoms, 15.4 Å long along the line, has two straight dislocations of opposite sign, joined by a ribbon of intrinsic stacking fault. Each lies 19 Å from the nearest other, and the cell was strained to cancel its mean stress, except along the line. The two cores are chemically unlike, and can carry opposite charges, which shifts each one's electrostatic potential. One dislocation takes the defect.", "method": "Plane-wave PAW DFT in our DFT code, at 0 K, with no vibrations or spin–orbit coupling. Every run has a cutoff of 330 eV (the middle of its fade, and below the program's default for many elements) and Gaussian smearing of 0.01 eV. r²SCAN relaxed the structures, at its own lattice. The values in HSE06 and a dielectric-dependent r²SCAN hybrid (10.7% exact exchange, which is 1/ε∞ in r²SCAN) are single points on those. Each supercell's energy follows our DFT code's search for lower electronic states, magnetic ones included. The reference is a perfect supercell of 576 atoms with the same length along the line. Forces are under 0.02 eV/Å, at the k-point (¼, ¼, ¼). Charged cells have Kumagai and Oba's correction, with r²SCAN's static permittivity (a mean of 11.4), and the two cells are aligned by the potential at the atoms farthest from the cores. A charge counts only where our own test finds its carriers bound to the defect, and not spread through the cell or along a core. A carrier that only a hybrid's own relaxation would trap is missed.", "search": "At the core the learned potential PET-MAD made 96 relaxations, from unlike hollows and other places and from random leaps. At each charge of the main search another learned potential relaxed 76 starts. In 256 more in all, the interstitial had changed places with a near atom. DFT relaxed 48 structures: the lowest of those, and at other charges its own lowest and some with a bond opened, and some for their likeness to the crystal's best, and some from forms that were found for like defects or in other cells. The perfect crystal was searched likewise, with 14 in DFT.", "known_errors": "This kind of calculation missed its small check against measurements. In Si, r²SCAN binds neutral O 44% and neutral B 90% more strongly than measured, and neutral Au 53% more weakly, though measurements average over sites. A weaker check of sites, mostly against images of nitride alloys, passed with 9 of 10: in eight cases in GaN, AlN and diamond (four from one experiment) r²SCAN puts the solute on the observed side of the core, as its size alone would, and in GaN it picks the dislocation that gathers more Al, but not the one that gathers more Mg. Binding energies in other hosts, and the charge levels, are unchecked. In 15 repeats, a cell with 1.8 times the atoms changed r²SCAN's binding by 0.025 eV (3%) on average, and by up to 0.08 eV (20%) for a charged dopant in GaAs. In 5, a longer line changed it by 0.016 eV (1%) on average. In 29 random cases, two searches from different seeds, one twice as wide and neither with exchanges of atoms, gave main values within 0.05 eV in 25. For a vacancy and an interstitial in SiC they differed by 0.6 and 0.7 eV (19 and 66%). In 6 cases the energy at some charge differed by over 0.1 eV, so the other charges and the levels are less sure. On 67 bindings in 14 semiconductors, r²SCAN in VASP differed by 0.024 eV (2%) on average, and at most by 0.18 eV (43%), for Cu in InP. That leaves out five in which VASP ended in another spin state, and those in which it gave no value. In 58 tests of r²SCAN, PBEsol and RPBE on small cells, these settings gave forces within 0.5% of those at 600 eV with the default cores.", "doubts": ["A charged defect's binding here includes the electrostatic potential of a charged line, which depends on the distance to the other core, and in a real crystal on its screening.", "Some of these results are doubtful; see the notes after them."], "charge": {"at_the_core": -2, "in_the_perfect_crystal": 2}, "binding_energy_eV": {"r²SCAN": 3.09, "HSE06": 2.59, "dielectric-dependent r²SCAN hybrid": 3.02}, "agreement": "All find attraction. They span 0.50 eV, or 17% of their mean size.", "by_charge": {"+2": {"r²SCAN at the core": "4 P + 1 Ga at 2.35–2.93 Å, 0.0 μB, and metastable, as freeing carriers to a band gains 0.29 eV", "r²SCAN in the perfect crystal": "4 P + 6 Ga at 2.40–2.85 Å, 0.0 μB"}, "+1": {"r²SCAN at the core": "4 P + 2 Ga at 2.36–2.90 Å, 1.0 μB, and metastable, as freeing carriers to a band gains 0.64 eV", "r²SCAN in the perfect crystal": "4 P + 6 Ga at 2.41–2.83 Å, 1.0 μB"}, "0": {"r²SCAN at the core": "3 P + 1 Ga at 2.24–2.52 Å, 0.0 μB", "r²SCAN in the perfect crystal": "4 P + 1 Ga at 2.23–2.52 Å, 0.0 μB", "binding_eV": {"r²SCAN": 2.12, "HSE06": 2.06}}, "−1": {"r²SCAN at the core": "3 P + 1 Ga at 2.23–2.60 Å, 1.0 μB, and metastable, as freeing carriers to a band gains 0.13 eV", "r²SCAN in the perfect crystal": "leaves electrons in a band"}, "−2": {"r²SCAN at the core": "2 P + 1 Ga at 2.20–2.28 Å, 0.0 μB", "r²SCAN in the perfect crystal": "leaves electrons in a band"}, "−3": {"r²SCAN at the core": "2 P + 1 Ga at 2.21–2.27 Å, 1.0 μB, but not stable while the clean core is neutral, so the core itself may hold these carriers", "r²SCAN in the perfect crystal": "not calculated"}}, "charge_levels": {"about": "Transitions between the charges that count, in eV above the perfect crystal's valence edge, so with no shallow, hydrogen-like ones. HSE06 has only the charges that r²SCAN makes stable, or nearly so, in or near its gap, at the core or in the crystal. The core's are given only within the window in which the clean core stays neutral, as judged by the clean array's bands and by opening a bond to trap two carriers. Here it's narrowed by a deeper trap, which separate runs found by relaxing a guest's charged form without the guest.", "r²SCAN": {"crystal's_gap": 1.85, "in_the_perfect_crystal": {"+2/0": 0.95}, "window": [0.45, 0.92], "at_the_core": "none found", "binding_eV_with_the_Fermi_level_at_the_window's_ends": [1.19, 3.07]}, "HSE06": {"crystal's_gap": 2.23, "in_the_perfect_crystal": {"+2/0": 1.26}, "window": [0.52, 1.25], "at_the_core": {"0/−2": 0.71}, "binding_eV_with_the_Fermi_level_at_the_window's_ends": [0.58, 3.12]}}, "by_place": {"about": "r²SCAN's binding at each unlike place that it relaxed, with the charge +2 there and in the perfect crystal. It leaves out 4 where the defect didn't hold that charge or the other dislocation changed, which may be lower.", "columns": ["x from the core's middle (Å)", "y", "the clean site's volume (% over the crystal's)", "nearest atoms", "binding (eV)"], "rows": [[-2.1, 2.0, 4.6, "4 P + 1 Ga at 2.35–2.93 Å", -0.08], [-3.3, 5.4, 2.5, "4 P + 6 Ga at 2.40–2.92 Å", -0.16], [2.0, 1.7, 4.7, "3 P + 2 Ga at 2.32–2.84 Å", -0.21], [-5.6, 2.3, 2.5, "4 P + 6 Ga at 2.39–2.96 Å", -0.21], [-1.0, -4.2, -3.4, "4 P + 5 Ga at 2.34–2.83 Å", -0.39], [-5.0, -1.0, -0.9, "4 P + 4 Ga at 2.35–2.89 Å", -0.46]]}, "structures_in_r²SCAN": {"about": "Of the main states. Atoms are given in Å from the guest, with z along the line, and at the core y normal to {111}. The crystal's nearest neighbours are 2.36 Å apart. An interstitial's clean site is the six nearest atoms of the clean cell. A Löwdin charge depends on its basis, and suits only a comparison of the two places.", "clean_core": {"period_ang": 7.71, "in_7.71_ang_of_line": {"rings_of_3_4_5_or_7_atoms": {"5": 4, "7": 8}, "atoms_without_their_four_usual_neighbours": {"P bonded to 3 Ga and 1 P": 4}}, "shortest_and_longest_bonds_ang": {"Ga–P": [2.29, 2.49], "P–P": [2.25, 2.25]}, "least_and_greatest_bond_angle_deg": [93, 133]}, "at_the_core": {"ang_from_the_core's_middle": 1.3, "side": "level with its middle", "clean_site's_Voronoi_volume_percent_over_the_crystal's": 0.9, "electron's_potential_energy_at_the_clean_site_over_the_far_atoms'_eV": -0.59, "nearest_atoms": "2 P + 1 Ga at 2.20–2.28 Å", "host_atoms_that_moved_over_0.3_bonds": 4, "Lowdin_charge_e": 1.23, "moment_added_to_the_cell_muB": 0.0, "charge_correction_eV": 0.27, "atoms": ["Zn 0.00 0.00 0.00", "P 2.18 -0.19 0.29", "Ga -2.00 0.70 0.81", "P -0.32 -0.27 -2.24", "P -0.14 -3.16 0.34", "Ga -1.03 -2.49 -1.75", "Ga 2.12 -2.52 0.29", "P -1.34 3.04 0.32", "Ga 2.89 0.72 -1.71", "Ga -1.31 -2.44 2.31", "P -2.01 -0.18 3.02", "Ga 2.90 0.81 2.21", "P 1.60 -0.31 -3.38", "Ga 1.04 3.75 0.27", "Ga -1.85 0.79 -3.61", "P 2.26 3.04 -1.68", "P -4.15 -0.04 0.25"]}, "in_the_perfect_crystal": {"nearest_atoms": "4 P + 6 Ga at 2.40–2.85 Å", "host_atoms_that_moved_over_0.3_bonds": 0, "Lowdin_charge_e": 1.44, "moment_added_to_the_cell_muB": 0.0, "charge_correction_eV": 0.26, "atoms": ["Zn 0.00 0.00 0.00", "P 2.26 0.80 0.00", "P 0.00 -2.40 0.00", "P -1.14 0.80 -1.96", "P -1.14 0.80 1.96", "Ga 1.16 1.64 -2.01", "Ga 2.32 -1.64 0.00", "Ga 1.16 1.65 2.01", "Ga -1.17 -1.64 -2.01", "Ga -1.17 -1.64 2.01", "Ga -2.33 1.65 0.00"]}}, "notes_on_the_results": {"doubts": ["Atoms over two bonds from the defect moved by up to 1.2 Å, so the core has shifted or been rebuilt, and the value holds for one defect in each 15 Å of line.", "In r²SCAN the clean cell would itself take up charge at that Fermi level, so the neutral line isn't the true reference there."]}, "run_times": ["r²SCAN relaxation of the host alone in the dipole's cell, with a search for lower electronic states, in our DFT code (576 atoms): 44 s on one H200.", "a search of a defect's sites and shapes, with the learned potential PET-MAD, 2 runs (576 atoms): 224 to 373 s each on 16 vCPUs (Intel Xeon).", "r²SCAN relaxation of the defect in the dipole's cell, with a search for lower electronic states, in our DFT code, 48 runs (577 atoms): 43 to 213 s each on one H100.", "relaxations with a learned potential, and not DFT, 17 runs (577 atoms): 4 to 25 s each on one shared H100.", "r²SCAN relaxation of the host after the guest has left, in the dipole's cell, with a search for lower electronic states, in our DFT code, 8 runs (576 atoms): 61 to 226 s each on one H100.", "HSE06 single point of the defect in the dipole's cell, with a search for lower electronic states, in our DFT code, 5 runs (577 atoms): 88 to 106 s each on one H100.", "HSE06 single point of the host alone in the dipole's cell, with a search for lower electronic states, in our DFT code (576 atoms): 79 s on one H200.", "r²SCAN relaxation of carriers that the clean core traps, in the dipole's cell, with a search for lower electronic states, in our DFT code, 2 runs (576 atoms): 50 to 233 s each on one H100.", "HSE06 single point of carriers that the clean core traps, in the dipole's cell, with a search for lower electronic states, in our DFT code (576 atoms): 93 s on one H100.", "dielectric-dependent r²SCAN hybrid single point of the defect in the dipole's cell, with a search for lower electronic states, in our DFT code (577 atoms): 119 s on one H100.", "dielectric-dependent r²SCAN hybrid single point of the host alone in the dipole's cell, with a search for lower electronic states, in our DFT code (576 atoms): 105 s on one H200.", "r²SCAN relaxation of the host alone in the perfect supercell, with a search for lower electronic states, in our DFT code (576 atoms): 35 s on one H200.", "r²SCAN relaxation of the defect in the perfect supercell, with a search for lower electronic states, in our DFT code, 14 runs (577 atoms): 41 to 84 s each on one H100.", "HSE06 single point of the defect in the perfect supercell, with a search for lower electronic states, in our DFT code, 3 runs (577 atoms): 89 to 97 s each on one H100.", "HSE06 single point of the host alone in the perfect supercell, with a search for lower electronic states, in our DFT code (576 atoms): 79 s on one H200.", "dielectric-dependent r²SCAN hybrid single point of the defect in the perfect supercell, with a search for lower electronic states, in our DFT code (577 atoms): 120 s on one H100.", "dielectric-dependent r²SCAN hybrid single point of the host alone in the perfect supercell, with a search for lower electronic states, in our DFT code (576 atoms): 112 s on one H200."]}